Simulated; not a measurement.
{"material": "AuAl", "structure_type": "space group P2_1/m", "space_group": "P2_1/m (11)", "method": "Plane-wave PAW DFT, on a perfect, fully ordered crystal. r²SCAN, PBEsol and RPBE each relaxed it at 0 K within its space group, and searched its primitive cell for a lower electronic or magnetic state. Each keeps its own lattice. The main method is r²SCAN, whose lattice and moments any further method takes, with no such search. Spin–orbit coupling is left out unless it's named. The linearised Boltzmann equation was solved with harmonic phonons and their couplings from density-functional perturbation theory. It leaves out thermal expansion, anharmonicity, defects, and scattering by other electrons or by spins. A mean resistivity is that of the mean conductivity. A mean free path is the Fermi surface's ρλ over the resistivity, unless it's weighted by the current.", "lab_check": "This method missed its lab check. At room temperature the main method differed from the measured phonon-limited resistivities of 10 compounds by a factor of 1.6 on average (7 too low). Studies of one compound can differ by 70%. It differed from 16 less certain values, most of which include defects' resistance, by a factor of 1.9 on average (15 too low).", "conventional_cell_by_method": {"r²SCAN": {"a_A": 6.3251, "b_A": 3.4262, "c_A": 6.3448, "beta_deg": 92.23}, "PBEsol": {"a_A": 6.325, "b_A": 3.3436, "c_A": 6.3974, "beta_deg": 92.92}, "RPBE": {"a_A": 6.4464, "b_A": 3.4502, "c_A": 6.4727, "beta_deg": 92.14}}, "primitive_cell_in_r²SCAN": {"vectors_A": [[6.3251, 0.0, 0.0], [0.0, 3.4262, 0.0], [-0.2469, 0.0, 6.3399]], "fractional_sites": [["Al", 0.9211, 0.75, 0.8205], ["Al", 0.0789, 0.25, 0.1795], ["Al", 0.5538, 0.75, 0.3221], ["Al", 0.4462, 0.25, 0.6779], ["Au", 0.3095, 0.75, 0.9806], ["Au", 0.6905, 0.25, 0.0194], ["Au", 0.1875, 0.75, 0.5037], ["Au", 0.8125, 0.25, 0.4963]]}, "by_method": {"r²SCAN": {"resistivity_uohm_cm": {"295 K": {"xx, along a": 18.1, "yy, along b": 14.7, "zz": 8.06, "xz": 0.812, "mean": 12.1}, "373 K": {"xx, along a": 23.2, "yy, along b": 18.8, "zz": 10.3, "xz": 1.03, "mean": 15.5}, "673 K": {"xx, along a": 43.0, "yy, along b": 34.6, "zz": 19.0, "xz": 1.85, "mean": 28.5}}, "at_295_K": {"mean_free_path_nm": {"xx, along a": 10.6, "yy, along b": 10.2, "zz": 12.1}, "current_weighted_mean_free_path_nm": {"xx, along a": 11.2, "yy, along b": 11.8, "zz": 13.7}}, "on_the_0_K_Fermi_surface": {"electron_phonon_coupling": 0.447, "transport_coupling": {"xx, along a": 0.434, "yy, along b": 0.513, "zz": 0.484}, "log_mean_phonon_meV": 9.3, "squared_plasma_energy_eV2": {"xx, along a": 26.5, "yy, along b": 37.6, "zz": 64.1}}}, "PBEsol": {"resistivity_uohm_cm": {"295 K": {"xx, along a": 15.7, "yy, along b": 12.9, "zz": 7.19, "xz": 1.06, "mean": 10.6}, "373 K": {"xx, along a": 20.2, "yy, along b": 16.6, "zz": 9.23, "xz": 1.34, "mean": 13.7}, "673 K": {"xx, along a": 37.4, "yy, along b": 30.5, "zz": 17.0, "xz": 2.4, "mean": 25.2}}, "at_295_K": {"mean_free_path_nm": {"xx, along a": 11.8, "yy, along b": 11.5, "zz": 14.2}, "current_weighted_mean_free_path_nm": {"xx, along a": 12.4, "yy, along b": 13.2, "zz": 15.6}}, "on_the_0_K_Fermi_surface": {"electron_phonon_coupling": 0.365, "transport_coupling": {"xx, along a": 0.369, "yy, along b": 0.431, "zz": 0.381}, "log_mean_phonon_meV": 10.1, "squared_plasma_energy_eV2": {"xx, along a": 26.7, "yy, along b": 36.3, "zz": 58.3}}}, "RPBE": {"resistivity_uohm_cm": {"295 K": {"xx, along a": 18.7, "yy, along b": 14.7, "zz": 8.23, "xz": 0.947, "mean": 12.3}, "373 K": {"xx, along a": 24.0, "yy, along b": 18.8, "zz": 10.5, "xz": 1.2, "mean": 15.7}, "673 K": {"xx, along a": 44.3, "yy, along b": 34.6, "zz": 19.3, "xz": 2.09, "mean": 29.0}}, "at_295_K": {"mean_free_path_nm": {"xx, along a": 10.1, "yy, along b": 10.3, "zz": 11.8}, "current_weighted_mean_free_path_nm": {"xx, along a": 10.7, "yy, along b": 11.6, "zz": 12.9}}, "on_the_0_K_Fermi_surface": {"electron_phonon_coupling": 0.424, "transport_coupling": {"xx, along a": 0.422, "yy, along b": 0.462, "zz": 0.457}, "log_mean_phonon_meV": 9.23, "squared_plasma_energy_eV2": {"xx, along a": 25.5, "yy, along b": 35.0, "zz": 60.7}}}, "r²SCAN with spin–orbit coupling": {"resistivity_uohm_cm": {"295 K": {"xx, along a": 21.1, "yy, along b": 16.7, "zz": 9.14, "xz": 0.782, "mean": 13.8}, "373 K": {"xx, along a": 27.1, "yy, along b": 21.3, "zz": 11.7, "xz": 0.987, "mean": 17.7}, "673 K": {"xx, along a": 50.1, "yy, along b": 39.1, "zz": 21.5, "xz": 1.77, "mean": 32.5}}, "at_295_K": {"mean_free_path_nm": {"xx, along a": 9.5, "yy, along b": 9.28, "zz": 10.9}, "current_weighted_mean_free_path_nm": {"xx, along a": 9.95, "yy, along b": 10.7, "zz": 12.2}}, "on_the_0_K_Fermi_surface": {"electron_phonon_coupling": 0.473, "transport_coupling": {"xx, along a": 0.461, "yy, along b": 0.548, "zz": 0.514}, "log_mean_phonon_meV": 9.07, "squared_plasma_energy_eV2": {"xx, along a": 24.2, "yy, along b": 35.2, "zz": 60.0}}}}, "mean_resistivity_at_295_K": {"range_across_methods_as_percent_of_their_mean": 26.0, "over_copper's_in_the_same_functional": {"r²SCAN": 7.29, "PBEsol": 6.55, "RPBE": 6.59, "r²SCAN with spin–orbit coupling": 8.32}}, "convergence_in_r²SCAN_at_295_K": {"meshes": {"electrons": [10, 16, 10], "phonons": [2, 4, 2], "scattering": [12, 16, 12]}, "compared_with": "only a scattering mesh of half the divisions", "largest_change_of_the_resistivity_along_an_axis_percent": -0.4}, "run_times": ["r²SCAN relaxation of the crystal, with a search for lower electronic states, in the DFT code (8 atoms): 30 s on one H200.", "PBEsol relaxation of the crystal, with a search for lower electronic states, in the DFT code (8 atoms): 122 s on 32 vCPUs (AMD EPYC).", "RPBE relaxation of the crystal, with a search for lower electronic states, in the DFT code (8 atoms): 124 s on 32 vCPUs (AMD EPYC).", "r²SCAN phonons and phonon-limited resistivity, in the DFT code, 2 runs (8 atoms): 1,414 to 1,915 s each on 32 vCPUs (AMD EPYC).", "PBEsol phonons and phonon-limited resistivity, in the DFT code, 2 runs (8 atoms): 997 to 1,329 s each on 32 vCPUs (AMD EPYC).", "RPBE phonons and phonon-limited resistivity, in the DFT code, 2 runs (8 atoms): 1,088 to 1,216 s each on 32 vCPUs (AMD EPYC).", "r²SCAN with spin–orbit coupling phonons and phonon-limited resistivity, in the DFT code, 2 runs (8 atoms): 12,451 to 13,338 s each on 32 vCPUs (AMD EPYC)."]}